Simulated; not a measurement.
{"formula": "Pt2Ge3", "space_group": "R-3c", "property": "electric field gradients and quadrupole couplings", "method": {"name": "r²SCAN", "program": "dft", "known_error": "These runs use's own PAW data, which differ from the ground state's."}, "notes": ["The gradients are for atoms at rest. Vzz is the tensor's principal value of largest size. A coupling is the size of eQVzz/h, for the isotope's tabulated quadrupole moment Q (Stone, IAEA, INDC(NDS)-0833, 2021).", "Spin–orbit coupling is left out, which can move the gradients at and beside Pt. In our tests it moved some heavy elements' by next to nothing, and Bi's in Bi₂Se₃ by over half.", "We haven't compared a gradient at Pt with measurement, so the known error doesn't cover it."], "caution": "Some of these results are doubtful; see the notes after them.", "structure": {"cell": {"a": 6.429, "c": 15.79}, "sites": [["Pt", "12c", 0, 0, 0.161], ["Ge", "18e", 0.338, 0, 0.25]], "relaxed_in": "r²SCAN", "starting_structure": "a calculated one from the Alexandria database"}, "values": {"sites": {"Pt": {"Vzz_1e21_V_per_m2": -5.14, "asymmetry": 0.0, "Vzz_axis": "along c"}, "Ge": {"Vzz_1e21_V_per_m2": 18.8, "asymmetry": 0.33, "isotope": "73Ge", "quadrupole_coupling_size_MHz": 89.1, "highest_NQR_line_MHz": 14.7}}}, "ground_state": {"method": "r²SCAN", "program": "dft", "energy_above_hull_meV_per_atom": 97, "magnetic_order": "none"}, "notes_on_the_results": {"notes": ["By Löwdin's projections in the DFT code, Pt's d orbitals hold 8.89 electrons, and dxy + dx²−y² − (dxz + dyz)/2 − dz² is +0.02, with z along the axis of Vzz. These counts move charge from anions to cations, so they compare only between sites with like neighbours, and to about 0.03 electron. A positive imbalance makes Vzz more positive, but uneven p orbitals, which aren't counted, often outweigh it.", "The gradient at Pt is what is left of large parts that cancel.", "At Ge, a coarser mesh of k-points may change the gradient by up to a quarter, or by 0.04 × 10²¹ V/m² where it is small.", "The remaining notes are on the crystal's structure and ground state.", "The crystal lies 97 meV per atom above another structure of this formula, one from the Materials Project in space group Pnma."]}, "run_times": {"this_property": ["r²SCAN single point with electric field gradients (10 atoms, 13×13×13 k-mesh): 60 s on 4 vCPUs (Intel Xeon).", "r²SCAN single point with electric field gradients on a coarser k-mesh as a check (10 atoms, 1,024 k-points): 85 s on 4 vCPUs (Intel Xeon).", "r²SCAN single point (10 atoms, 8×8×8 k-mesh): 48 s on 4 vCPUs (Intel Xeon).", "Together these used 13 vCPU-minutes."]}}